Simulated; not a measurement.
{"material": "V₃Sn on CdTe(001)", "family": "metallic compounds on III–V and II–VI semiconductors", "design": {"semiconductor": "CdTe", "face": "(001)", "contact": "V3Sn"}, "name": "V₃Sn on CdTe(001)", "semiconductor": "CdTe", "semiconductor_face": "(001)", "contact": "V3Sn", "contact_structure": "relaxed from COD 1540204", "contact_space_group": "Pm-3n", "spin": "none, so any magnetic order is left out", "terminating_element": null, "segregated_element": null, "method": "Periodic cells of alternating semiconductor and contact, each with two interfaces and its own orientation of the contact, which takes the strain. The learned potential PET-MAD chose each cell's endings and arrangement. Our DFT code then relaxed all but the semiconductor's middle in r²SCAN (PAW, 480 eV). A barrier joins r²SCAN's Fermi level to the bulk's HSE06 band edges through the electrostatic potential in that middle, with spin–orbit coupling in the valence edge. It and the interface energy are means of the cell's two interfaces. The interface energy is against the bulk semiconductor and the strained contact, whose strain energy is the learned potential's, at the chemical potentials given, which are in the middle of any range that is left free, and against the pure element for any added atoms. That with no reservoir has each cell at the potentials that favour it least, of those that the two crystals allow. A relaxation has settled once its forces are under 0.12 eV/Å and the next step promises under 0.03 eV, or once they are under 0.35 eV/Å and two steps have gained under 0.03 eV.", "check_against_measurements": {"summary": "This method failed its comparison with measurements on such contacts. Against 47 published barriers of cleanly laid contacts on III–V crystals, nearly all pure metals and two on an antimony-covered face, it was 0.30 eV off (root mean square), and 0.19 eV too low on average. The difference between two contacts on one crystal was 0.22 eV off, which is worse than the 0.17 eV of predicting none, though the difference between two semiconductors under one metal did beat that. These compounds, the ordered alloys and interface energies are unchecked. So these values are this method's, and aren't known to be a real contact's.", "properties": {}}, "notes": ["with one cell, the barrier is that of the arrangement found, and another search could give a different one", "every interface is clean and at 0 K; the search lets the outer 3 to 4 Å of each crystal mix, which for a reactive metal can take up most or all of the contact, as that may be only 11 Å thick", "the search is short and can miss the lowest arrangement, and the barriers have no image lowering or band bending", "the k-mesh is shifted to leave out the zone's centre, so states at a band's very edge aren't sampled; a negative barrier means that the Fermi level lies in the band, and its size is rough", "VASP supplied the band edges' small steps from the k-mesh to the true extrema, and the spin–orbit shift", "the comparison with measurements above has no II–VI crystal; in a separate one, electron barriers on ZnS, ZnTe and CdTe were nearly 0.4 eV too low"], "caution": "Some of these results are doubtful; see the notes after them.", "electron_barrier_eV": -0.04, "hole_barrier_eV": 1.28, "hse06_band_gap_eV": 1.24, "interface_energy_J_per_m2": 0.75, "interface_energy_with_no_reservoir_J_per_m2": 0.98, "values_are": "means over the cells", "cells_without_a_result": 0, "barrier_standard_error_eV": 0.28, "barrier_standard_error_is": "from the difference between a cell's two interfaces", "chemical_potentials_against_the_elements_eV": {"Cd": -0.57, "Te": -0.57, "V": -0.09, "Sn": -0.27}, "cells": [{"contact_face": "(100)", "contact_strains_percent": [-6.0, -6.0], "area_angstrom2": 43.0, "formula": "Cd14Sn12Te16V35", "electron_barrier_eV": -0.04, "hole_barrier_eV": 1.28, "interface_energy_J_per_m2": 0.75, "rough_electron_barriers_at_the_semiconductors_upper_and_lower_faces_from_the_field_in_its_middle_eV": [-0.32, 0.24], "k_mesh": [4, 4, 1], "largest_force_eV_per_angstrom": 0.069, "relaxation_settled": true, "thickest_mixed_layer_angstrom": 0.0, "contact_atoms": 47, "contact_atoms_over_3.6_angstrom_from_the_semiconductors": 38, "structure_from_the_learned_potential": {"lattice_angstrom": [[4.639, 4.639, 0.0], [-4.639, 4.639, 0.0], [-0.011, 0.016, 40.793]], "species": ["Sn", "Sn", "V", "V", "V", "V", "V", "V", "V", "V", "V", "V", "Sn", "Sn", "Te", "Te", "Cd", "Cd", "Te", "Te", "Cd", "Cd", "Te", "Te", "Cd", "Cd", "Te", "Te", "Cd", "Cd", "Te", "Te", "Cd", "Cd", "Te", "Te", "Cd", "Cd", "Te", "Te", "Cd", "Cd", "Te", "Te", "V", "Sn", "Sn", "V", "V", "V", "V", "V", "V", "V", "V", "Sn", "Sn", "V", "V", "V", "V", "V", "V", "V", "V", "Sn", "Sn", "V", "V", "V", "V", "Sn", "Sn", "V", "V", "V", "V"], "cartesian_positions_angstrom": [[-2.305, 4.628, -16.48], [2.332, 4.628, -16.481], [-1.039, 2.308, -16.392], [-1.039, 6.949, -16.392], [1.067, 2.308, -16.391], [1.067, 6.948, -16.391], [-4.627, 4.629, -15.08], [0.013, 4.629, -15.079], [-2.31, 3.56, -13.944], [2.329, 3.56, -13.945], [-2.307, 5.698, -13.95], [2.332, 5.698, -13.951], [0.012, 2.31, -13.661], [0.012, 6.949, -13.661], [-2.313, 4.637, -11.462], [2.326, 4.637, -11.463], [0.006, 4.636, -9.835], [4.644, 4.636, -9.834], [0.01, 6.956, -8.201], [0.01, 2.318, -8.201], [-2.307, 2.32, -6.551], [2.332, 2.32, -6.551], [-2.32, 4.639, -4.92], [2.32, 4.639, -4.92], [4.639, 4.639, -3.28], [0.0, 4.639, -3.28], [0.0, 2.32, -1.64], [0.0, 6.959, -1.64], [2.32, 6.959, 0.0], [2.32, 2.32, 0.0], [-2.32, 4.639, 1.64], [2.32, 4.639, 1.64], [4.639, 4.639, 3.28], [0.0, 4.639, 3.28], [0.0, 2.32, 4.92], [0.0, 6.959, 4.92], [2.322, 6.954, 6.525], [2.322, 2.314, 6.525], [2.253, 4.635, 8.204], [-2.264, 4.635, 8.206], [4.634, 4.639, 9.674], [-0.004, 4.639, 9.92], [0.005, 2.187, 11.574], [0.009, 7.096, 11.581], [0.001, 4.643, 12.815], [-2.463, 4.636, 13.743], [2.465, 4.636, 13.749], [-1.069, 2.376, 14.072], [-1.075, 6.897, 14.074], [1.077, 2.375, 14.077], [1.082, 6.897, 14.082], [0.0, 4.643, 15.199], [-4.637, 4.645, 15.25], [2.319, 5.697, 16.496], [-2.32, 5.697, 16.491], [0.001, 2.325, 16.612], [0.0, 6.962, 16.61], [2.32, 3.588, 16.504], [-2.32, 3.587, 16.5], [0.002, 4.644, 17.859], [-4.639, 4.644, 17.876], [-1.064, 6.967, 19.183], [-1.064, 2.323, 19.183], [1.069, 2.323, 19.185], [1.069, 6.966, 19.184], [2.316, 4.644, 19.135], [-2.315, 4.644, 19.133], [-0.0, 4.646, 20.465], [-4.639, 4.647, 20.454], [2.317, 5.712, 21.733], [-2.32, 5.712, 21.732], [-0.0, 2.324, 21.778], [0.0, 6.968, 21.777], [2.318, 3.578, 21.736], [-2.319, 3.579, 21.736], [0.002, 4.647, 23.044], [-4.637, 4.647, 23.051]]}, "structure_relaxed_in_r2scan": {"lattice_angstrom": [[4.639, 4.639, 0.0], [-4.639, 4.639, 0.0], [-0.006, 0.024, 40.784]], "species": ["Sn", "Sn", "V", "V", "V", "V", "V", "V", "V", "V", "V", "V", "Sn", "Sn", "Te", "Te", "Cd", "Cd", "Te", "Te", "Cd", "Cd", "Te", "Te", "Cd", "Cd", "Te", "Te", "Cd", "Cd", "Te", "Te", "Cd", "Cd", "Te", "Te", "Cd", "Cd", "Te", "Te", "Cd", "Cd", "Te", "Te", "V", "Sn", "Sn", "V", "V", "V", "V", "V", "V", "V", "V", "Sn", "Sn", "V", "V", "V", "V", "V", "V", "V", "V", "Sn", "Sn", "V", "V", "V", "V", "Sn", "Sn", "V", "V", "V", "V"], "cartesian_positions_angstrom": [[-2.31, 4.621, -16.466], [2.328, 4.621, -16.467], [-1.043, 2.301, -16.36], [-1.041, 6.941, -16.358], [1.06, 2.301, -16.361], [1.058, 6.941, -16.357], [-4.631, 4.62, -15.066], [0.008, 4.623, -15.063], [-2.311, 3.512, -13.952], [2.328, 3.512, -13.952], [-2.31, 5.732, -13.954], [2.327, 5.732, -13.954], [0.008, 2.301, -13.672], [0.008, 6.942, -13.666], [-2.312, 4.625, -11.488], [2.327, 4.625, -11.488], [0.007, 4.632, -9.858], [4.646, 4.632, -9.858], [0.005, 6.952, -8.204], [0.005, 2.313, -8.203], [-2.315, 2.319, -6.566], [2.324, 2.319, -6.566], [-2.32, 4.639, -4.92], [2.32, 4.639, -4.92], [4.639, 4.639, -3.28], [0.0, 4.639, -3.28], [0.0, 2.32, -1.64], [0.0, 6.959, -1.64], [2.32, 6.959, 0.0], [2.32, 2.32, 0.0], [-2.32, 4.639, 1.64], [2.32, 4.639, 1.64], [4.639, 4.639, 3.28], [0.0, 4.639, 3.28], [0.0, 2.32, 4.92], [0.0, 6.959, 4.92], [2.319, 6.959, 6.537], [2.32, 2.319, 6.537], [2.286, 4.639, 8.183], [-2.285, 4.639, 8.184], [4.639, 4.642, 9.722], [0.001, 4.64, 9.893], [0.007, 2.178, 11.617], [0.006, 7.105, 11.616], [0.002, 4.642, 12.705], [-2.409, 4.639, 13.783], [2.415, 4.639, 13.784], [-1.076, 2.354, 14.101], [-1.078, 6.924, 14.098], [1.085, 2.354, 14.106], [1.086, 6.924, 14.101], [0.002, 4.641, 15.227], [-4.636, 4.643, 15.255], [2.315, 5.694, 16.504], [-2.312, 5.692, 16.505], [0.002, 2.32, 16.635], [0.001, 6.965, 16.634], [2.313, 3.592, 16.513], [-2.31, 3.591, 16.513], [0.003, 4.642, 17.865], [-4.636, 4.643, 17.876], [-1.075, 6.963, 19.204], [-1.062, 2.326, 19.204], [1.066, 2.326, 19.203], [1.072, 6.962, 19.203], [2.32, 4.646, 19.149], [-2.317, 4.644, 19.149], [0.002, 4.643, 20.483], [-4.637, 4.646, 20.469], [2.323, 5.72, 21.751], [-2.319, 5.719, 21.75], [0.003, 2.324, 21.8], [0.002, 6.965, 21.796], [2.322, 3.57, 21.752], [-2.317, 3.569, 21.753], [0.003, 4.645, 23.073], [-4.636, 4.645, 23.075]]}}], "notes_on_the_results": {"notes": ["in cell 1 the two interfaces together are rich in the semiconductor's anions, as the search could choose among a face's endings and add atoms; a real contact with fewer to draw on could have another barrier", "at electron barriers under 0.12 eV the Fermi level is inside r²SCAN's own conduction band, whose electrons may hold the barrier up", "the search could add or remove atoms at the chemical potentials given, as if from a reservoir, and the interface energy includes what that gained; had the two crystals been their only source, with pure elements left over, the same cells would give 0.98 J/m², or less if those elements reacted in turn", "the calculated gap is 0.2 to 0.4 eV narrower than the measured one"]}, "run_times": ["structure search with the learned potential PET-MAD (77 atoms): 507 s on 16 vCPUs (AMD EPYC).", "r²SCAN relaxation in our DFT code (77 atoms): 79 s on 16 vCPUs (AMD EPYC).", "r²SCAN single point in our DFT code (77 atoms): 330 s on 16 vCPUs (Intel Xeon)."]}